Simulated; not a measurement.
{"formula": "NaY3SiS7", "space_group": "P6_3", "property": "large polarons", "method": {"name": "r²SCAN, by Fröhlich's model and Feynman's solution of it, from the band masses, the Born charges and the vibrations at Γ", "program": "dft", "known_error": "In our tests on six simple semiconductors and halides, the electrons' coupling lay within 20% of the value that follows from measurements in five (listed by Devreese, arXiv:cond-mat/0004497) and was half of it in CuCl (whose measured phonon we took from memory), and holes, edges of d or f bands and compounds of Pb, Bi or Po weren't tested."}, "notes": ["Masses are in electron masses, at the polar phonons' energy from each band edge, and α is the Fröhlich coupling. The model leaves out short-range forces, which can trap a carrier whatever its α.", "Here k is in the reciprocal vectors of the cell that is given.", "The remaining notes are on the crystal's structure and ground state.", "The gap in r²SCAN is typically 20 to 30% too narrow, by our tests."], "values": {"electron_frohlich_coupling": 1.78, "electron_polaron_binding_meV": 66, "electron_polaron_mass_m_e": 1.3, "hole_frohlich_coupling": 2.4, "hole_polaron_binding_meV": 89, "hole_polaron_mass_m_e": 3.0, "mean_longitudinal_polar_phonon_meV": 36}, "structure": {"cell": {"a": 9.945, "c": 5.742}, "sites": [["Na", "2a", 0, 0, 0], ["Y", "6c", 0.1315, 0.3623, 0.2849], ["Si", "2b", "1/3", "2/3", 0.8727], ["S", "2b", "1/3", "2/3", 0.5055], ["S", "6c", 0.0971, 0.2612, 0.7472], ["S", "6c", 0.1087, 0.5853, 0.0223]], "relaxed_in": "r²SCAN", "starting_structure": "a measured one from the Crystallography Open Database"}, "ground_state": {"method": "r²SCAN", "program": "dft", "energy_above_hull_meV_per_atom": 60, "magnetic_order": "none"}, "notes_on_the_results": {"notes": ["ε∞ is 6.27 and ε₀ is 15.7, and 1/ε∞ − 1/ε₀, as a mean over directions, is 0.0952. The longitudinal polar modes that screen most lie between 22 and 64 meV.", "Electrons, at K: the conductivity mass is 0.94, and α uses ⟨√m⟩² = 0.90. Summed over the polar modes, α is 1.78, and with a mean phonon of 36 meV the length √(ħ/2mω) is 10.9 Å. The polaron is bound by 65.6 meV, and its mass is 1.3.", "Holes, at a point near k = (0, 0, 0.05): the conductivity mass is 1.8, and α uses ⟨√m⟩² = 1.6, over 2 bands. Summed over the polar modes, α is 2.40, and with a mean phonon of 36 meV the length √(ħ/2mω) is 8.2 Å. The polaron is bound by 88.5 meV, and its mass is 3.0. The bands' mixing, which is left out, would make the polaron heavier. By direction and band, the masses run from about 0.65 to 3.6 or more, so one mass stands for them only roughly.", "Each band within 0.12 eV of an edge is calculated out to 0.4 Å⁻¹ from it, and interpolated smoothly between the calculated directions. The conductivity mass is from the carriers' mean squared speed in those bands, by Boltzmann's weights. Their kT is set to two fifths of the phonons' energy, so that a parabolic band's current would be carried at that energy.", "For the coupling and the range of masses, a band is taken as a parabola in each direction, which understates α and the polaron's mass where it flattens further out. Where it doesn't reach the phonons' energy, the parabola is fitted where it comes nearest to that, and is rough. In the coupling, a split-off band counts by its Boltzmann factor at 300 K, or is left out if it's over 0.04 eV away and flat in some direction. A polaron's mass is the conductivity mass times the factor that Feynman's whole solution gives for the ellipsoid that best fits its band."]}, "run_times": {"this_property": ["r²SCAN DFPT Γ-point phonons, permittivity and Born charges with their ground state (24 atoms, 45 k-points, further k-points of its own for the field's response): 90 s on 16 vCPUs (AMD EPYC).", "r²SCAN single point with band energies, 2 runs (24 atoms, 36 k-points): 27 s (bands at 71 k-points) and 40 s (bands at 64 k-points) on 16 vCPUs (AMD EPYC).", "r²SCAN single point with band energies, 2 runs (24 atoms, 36 k-points, bands at 1 k-point): 15 to 60 s each on 4 vCPUs.", "Together these used 47 vCPU-minutes."]}}